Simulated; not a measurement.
{"formula": "Ni3SnS4", "space_group": "C2", "property": "magnetic moments under pressure", "method": {"name": "r²SCAN, from cells of slightly less and more volume with the shape and atoms relaxed, at 0 K", "program": "dft", "known_error": "In our tests of r²SCAN on three strongly magnetic metals, the net moment's fall with pressure was within 12% of the measured one in two of them, but three times too small in YFe₂, and in 29 crystals whose d ln m/d ln V was 1 or more, another meta-GGA found no magnetic order in half, and typically differed by a factor of two in the rest."}, "notes": ["The values leave out spin–orbit coupling."], "caution": "Some of these results are doubtful; see the notes after them.", "values": {"log_moment_slope_with_log_volume": 3.63, "hydrostatic_bulk_modulus_GPa": 67.3}, "structure": {"cell": {"a": 11.624, "b": 5.326, "c": 5.236, "beta": 116.05}, "sites": [["Ni", "2a", 0, 0, 0], ["Ni", "4c", 0.2389, 0.0097, 0.7422], ["Sn", "2b", 0, 0.5023, 0.5], ["S", "4c", 0.135, 0.7664, 0.9124], ["S", "4c", 0.1358, 0.2397, 0.3514]], "relaxed_in": "r²SCAN", "starting_structure": "a calculated one from the Open Quantum Materials Database"}, "ground_state": {"method": "r²SCAN", "program": "dft", "energy_above_hull_meV_per_atom": 92, "magnetic_order": "antiferromagnetic", "kind_of_order_is_decided_in_this_method": false}, "notes_on_the_results": {"notes": ["With 2% less and more volume (steps of 0.02 in ln V), and the shape and atoms relaxed, in the same magnetic order, the pressure changes by +1.40 and −1.29 GPa, which is a bulk modulus of 67.3 GPa. Each 1% of volume changes a by 0.37%, b by 0.24% and c by 0.33%, and the angles too.", "The integral of the spin density's size, which is 0.40 μB per atom, changes by −8.26% when squeezed and by +6.25% when stretched, so d ln m/d ln V is 3.63.", "Its elastic constants didn't settle whether the structure is mechanically stable, and these results are for it with its symmetry kept.", "The remaining notes are on the crystal's structure and ground state.", "The crystal's relaxation began in space group I-42m with 8 atoms in the primitive cell, and didn't keep that symmetry.", "The magnetic order is undecided, since the lowest states are too close to rank with confidence. DFT often gives a metal weak moments that the real one lacks, so this one's may not be real.", "The ground state's bands, in r²SCAN, touch or overlap only slightly, and that functional can close a real gap."]}, "run_times": {"this_property": ["r²SCAN relaxation in a fixed cell, 9 runs (16 atoms, 375 k-points, spin-polarised): from 56 s (3 steps) to 3.5 min (5 steps) on 16 vCPUs, summing to 14 min."]}}